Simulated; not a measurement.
{"formula": "YScO2Te", "space_group": "P2_1/m", "property": "Seebeck coefficient against doping and temperature", "of": {"carriers": "holes"}, "method": {"name": "Boltzmann equation at a constant relaxation time, on HSE06's bands with spin–orbit coupling, as our own script fitted them to its levels and r²SCAN's", "program": "The DFT code and BoltzTraP2 26.3.1", "known_error": "In our only tests with gaps over 1 eV in r²SCAN, on three oxides and TiCoSb, whose gaps reach 2.2 eV, it fell short of all 14 measured coefficients, typically by a third."}, "notes": ["BoltzTraP2 interpolated the bands from 542 k-points that symmetry leaves distinct, and misses further points near the edges by about 1 meV.", "Each mass is that of one parabolic band with as many holes and the same conductivity or Seebeck coefficient.", "While one sign of carrier conducts, the coefficient depends on how the relaxation time changes with energy, and not on its length. The second set of values has scattering in proportion to the density of states, which in doped crystals missed measurements by more, nearly always falling short, and sometimes had the wrong sign.", "The highest power factor is sought among the dopings of 10¹⁷ to 10²¹ per cm³ that give the coefficient the carriers' own sign, and leave the Fermi level within 0.5 eV of the gap.", "Doping only moves the Fermi level in the static crystal's bands, which is crude at 10²¹ per cm³. Phonon drag and polarons are left out, and whether the crystal can be so doped or so heated isn't calculated.", "The remaining notes are on the crystal's structure and ground state.", "The gap in r²SCAN is typically 20 to 30% too narrow, by our tests."], "caution": "Some of these results are doubtful; see the notes after them.", "structure": {"cell": {"a": 6.634, "b": 3.987, "c": 7.454, "beta": 108.28}, "sites": [["Y", "2e", 0.177, 0.25, 0.4276], ["Sc", "2e", 0.1423, 0.25, 0.9147], ["O", "2e", 0.982, 0.25, 0.6309], ["O", "2e", 0.9812, 0.25, 0.1092], ["Te", "2e", 0.5409, 0.25, 0.2455]], "relaxed_in": "r²SCAN", "starting_structure": "a calculated one from the Alexandria database"}, "values": {"net_doping_per_cm3": [1e+18, 1e+19, 1e+20, 1e+21], "seebeck_coefficient_microvolt_per_K": {"300 K": [489, 295, 129, 24], "600 K": [587, 390, 201, 45], "900 K": [634, 436, 242, 64]}, "seebeck_coefficient_with_scattering_by_density_of_states_microvolt_per_K": {"300 K": [422, 231, 83, 18], "600 K": [529, 333, 156, 37], "900 K": [589, 392, 204, 54]}, "seebeck_coefficient_by_axis_microvolt_per_K": {"best conducting": {"300 K": [491, 297, 132, 27], "600 K": [591, 394, 206, 50], "900 K": [640, 442, 248, 69]}, "second": {"300 K": [480, 286, 120, -2], "600 K": [569, 371, 181, 4], "900 K": [607, 409, 213, 19]}, "third": {"300 K": [471, 275, 102, 11], "600 K": [556, 359, 172, 17], "900 K": [603, 405, 212, 28]}}, "conductivity_over_relaxation_time_1e18_per_ohm_m_s": {"300 K": [0.059, 0.59, 5.5, 43], "600 K": [0.054, 0.54, 5.2, 42], "900 K": [0.05, 0.5, 4.9, 39]}, "conductivity_over_relaxation_time_by_axis_1e18_per_ohm_m_s": {"best conducting": {"300 K": [0.14, 1.4, 13, 120], "600 K": [0.13, 1.3, 13, 110], "900 K": [0.13, 1.2, 12, 110]}, "second": {"300 K": [0.033, 0.32, 2.8, 13], "600 K": [0.027, 0.26, 2.4, 12], "900 K": [0.022, 0.22, 2.1, 11]}, "third": {"300 K": [0.0044, 0.043, 0.34, 1.7], "600 K": [0.0032, 0.032, 0.28, 1.5], "900 K": [0.0026, 0.026, 0.24, 1.3]}}, "undoped_seebeck_coefficient_microvolt_per_K": {"900 K": 189}, "undoped_seebeck_coefficient_with_scattering_by_density_of_states_microvolt_per_K": {"900 K": 255}, "undoped_seebeck_coefficient_by_axis_microvolt_per_K": {"best conducting": {"900 K": 747}, "second": {"900 K": -576}, "third": {"900 K": -871}}, "undoped_conductivity_over_relaxation_time_1e18_per_ohm_m_s": {"900 K": 4.9e-05}, "undoped_conductivity_over_relaxation_time_by_axis_1e18_per_ohm_m_s": {"best conducting": {"900 K": 8.8e-05}, "second": {"900 K": 4.1e-05}, "third": {"900 K": 1.7e-05}}, "undoped_carriers_of_each_sign_per_cm3": {"900 K": 570000000000000.0}, "fermi_level_below_the_valence_band_top_eV": {"300 K": [-0.08, -0.02, 0.07, 0.32], "600 K": [-0.22, -0.1, 0.04, 0.32], "900 K": [-0.38, -0.2, -0.01, 0.31]}, "conductivity_mass_in_electron_masses": {"300 K": [0.47, 0.48, 0.52, 0.65], "600 K": [0.52, 0.53, 0.54, 0.68], "900 K": [0.56, 0.57, 0.58, 0.72]}, "seebeck_mass_in_electron_masses": {"300 K": [0.97, 0.98, 1.1, 0.79], "600 K": [1.0, 1.0, 1.0, 0.75], "900 K": [0.99, 0.99, 0.98, 0.73]}, "highest_power_factor_over_relaxation_time_1e10_W_per_m_K2_s": {"300 K": 9.2, "600 K": 23, "900 K": 33}, "doping_at_that_power_factor_per_cm3": {"300 K": 1e+20, "600 K": 2e+20, "900 K": 3e+20}, "seebeck_coefficient_at_that_power_factor_microvolt_per_K": {"300 K": 120, "600 K": 153, "900 K": 168}, "gap_of_these_bands_eV": 1.94}, "ground_state": {"method": "r²SCAN", "program": "dft", "energy_above_hull_meV_per_atom": 4, "magnetic_order": "none"}, "notes_on_the_results": {"notes": ["The bands are r²SCAN's, corrected by a fit to HSE06's own levels at 42 k-points. Near the edges the fit misses a point that is left out of it by about 3 meV, on average.", "The bands have a gap of 1.94 eV, against a gap of 1.54 eV in r²SCAN with spin–orbit coupling.", "Within 0.3 eV of their top, the valence bands have maxima at Γ (one valley).", "The undoped values hang on the gap, and the coefficient above all on the assumption that electrons and holes have the same relaxation time. At 900 K they hold only for a perfect crystal, since a real one's defects can outnumber so few carriers. At 900 K the coefficient can be tens of μV/K off, since the sums count no state over 18 kT from the Fermi level. At 300 and 600 K the gap is too wide for the sums to give them.", "The values without an axis are for grains of all orientations side by side. In so low a symmetry the axes are the conductivity's principal ones, which are found anew at each doping and temperature. It can conduct under 5% as well along the third as it does at best, so the coefficient there is of little use."]}, "run_times": {"this_property": ["r²SCAN+SOC single point with band energies, 9 runs (10 atoms, 50 k-points): from 6 s (bands at 15 k-points) to 46 s (bands at 128 k-points) on 16 vCPUs, summing to 3.3 min.", "Gaussian-process model of a hybrid's correction to the bands, 3 runs: 1 s each on 4 vCPUs (AMD EPYC), summing to 3 s.", "HSE06+SOC single point with band energies, 2 runs (10 atoms, 30 k-points, light settings): 74 s (bands at 12 k-points) and 2.0 min (bands at 18 k-points) on 16 vCPUs (Intel Xeon).", "BoltzTraP2, band interpolation and Boltzmann transport (10 atoms, 9 bands, 542 irreducible k-points): 24 s on 4 vCPUs (AMD EPYC).", "BoltzTraP2, band interpolation and search for valleys (10 atoms, 9 bands, 542 irreducible k-points): 20 s on 4 vCPUs (AMD EPYC).", "Together these used 1.8 vCPU-hours."]}}